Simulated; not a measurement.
{"material": "Hf0.5Zr0.5O2 with Er on 6.25% of the cation sites and compensating vacancies on 1.56% of the O sites, as a (001) film at 0% biaxial strain", "series": ["Hf0.5Zr0.5O2 with 2 X on cation sites and 1 anion vacancy, in a cell of 32 formula units, as a (001) film at 0% strain: the element X changes", "Fluorite oxides with 2 Er on cation sites and 1 anion vacancy, in a cell of 32 formula units, as a (001) film at 0% strain: the host changes", "Hf0.5Zr0.5O2 with 2 Er on cation sites and 1 anion vacancy, in a cell of 32 formula units, as a (001) film: the strain changes"], "method": "Plane-wave PAW DFT in our DFT code, with static nuclei, in a neutral periodic cell of 32 formula units, Hf15Zr15Er2O63. Structures were searched with the learned potential PET-MAD, which also proposed the steps, and relaxed on r²SCAN+rVV10's forces at the k-point (¼, ¼, ¼). Values in r²SCAN, PBEsol and LDA are each relaxed again in that functional, on its own lattice, and HSE06's are single points on the r²SCAN+rVV10 structures. Energies, gaps and charges are taken on four k-points that include Γ, after a search for lower electronic states, which also tries spin in the main method, and in the others if the gap is narrow. A gap is between the last filled and the first empty level there, a defect's included. The smooth cutoff is centred at 570 eV, or 510 eV in HSE06. The film is a bulk cell with no surfaces, whose plane is held at this strain from the same composition's stress-free polar phase (positive is tensile). It can stretch and shear out of that plane. The polar phase's long axis is a, its polar and spacer layers alternate along b, and its polar axis is c. Space groups are those of the pure oxides. The starting state was tested for a plateau by relaxing its atoms further, towards 0.001 eV/Å, and then its cell if they moved, and any fall of over 0.5 meV per formula unit was kept. The reversed states and any minimum on a route weren't tested so. The cations are in one fixed quasi-random arrangement. The 4f shell of Er is held in the core. Coordinations are Hoppe's effective ones, with their weighted bond lengths. The dopants' and vacancies' sites aren't searched again in the reversed state, so it can differ in energy. Uniform reversal is a climbing elastic band on which the rows of anions along c are held in step, as is the ions' net shift along a and b. The atoms are otherwise free. A barrier is its top over the starting state. That top wasn't tested for a second unstable direction, so a lower way may lie beside it. The polarisation is half the charge that a reversal moves along c, by Berry phases. Those phases, and the images' and the reversed state's energies, are at (¼, ¼, ¼). The steepest slope is the field along c at which the band's own path would run downhill throughout. Nothing is relaxed in a field, so it only estimates the intrinsic coercive field. Real films switch by nuclei and moving walls, at lower fields. The free path holds no atoms, and its barrier depends on the cell's size. It was searched with PET-MAD, on which its way between the saddles rests. The other methods have only the saddle that is highest in the main one.", "known_errors": ["The checks against measurements give mean differences, for r²SCAN+rVV10 unless another method is named. Our marks were set beforehand. A value's is in brackets, and changes between compositions or stresses have to be within 50% of their size, with 80% going the right way.", "The polarisation by the tetragonal route, against spontaneous ones inferred from Y-doped HfO2 films: 12% off on 3 values (mark 20%). This met our marks.", "That polarisation, against √3 times the remanent one of (111) HfO2 films with Ce, Y or Zr: 2.1 times as large on 5 values (mark 20%); the changes are 46% off; 2 of 2 go the right way. This missed our marks. A remanent value counts only the part of a film that is polar and switches.", "The steepest slope of a uniform reversal's energy against its polarisation, on the route where it's least, against the coercive fields along c of (111) HfO2 films with Ce, Y or Zr: 7.7 times as large on 5 values (mark 50%). This missed our marks. Films switch by nuclei and moving walls.", "Barriers have no measured values. Other dopants weren't checked, nor the effects of vacancies or strain.", "VASP's r²SCAN+rVV10 differs by 4% on 22 barriers (of 74 meV per formula unit on average).", "In undoped crystals, on 24 barriers (of 106 meV per formula unit on average), the differences from the RPA are 5% for r²SCAN+rVV10, 7% for r²SCAN, 5% for PBEsol, 9% for LDA and 12% for HSE06.", "The free path is searched twice, the second time harder, and the lower sound one is kept. ", "Our DFT code warns that the Berry phases' mesh is coarse, but 2×2×4 k-points changed 15 polarisations by 0.3% at most.", "Another quasi-random arrangement of the dopants changed 48 uniform barriers by 11% on average, and 37 meV per formula unit at most."], "doubts": ["Some of these results are doubtful; see the notes after them."], "starting_state": {"r²SCAN+rVV10": {"a_b_c_A": [5.261, 5.054, 5.09], "angles_deg": [89.7, 90.0, 90.0], "volume_per_cation_site_A3": 33.83, "by_element": {"Er": {"coordination": 6.4, "bond_A": 2.248, "bader_charge_e": 2.2}, "Hf": {"coordination": 6.7, "bond_A": 2.131, "bader_charge_e": 2.73}, "Zr": {"coordination": 6.6, "bond_A": 2.142, "bader_charge_e": 2.69}, "O": {"coordination": 3.4, "bond_A": 2.14, "bader_charge_e": -1.36}}, "mean_anion_shifts_from_fluorite_A": {"tetragonal_along_a": 0.343, "polar_along_c": 0.272, "antipolar_along_c": 0.268}, "mean_stress_in_the_plane_GPa": 0.0}, "gap_eV": {"r²SCAN+rVV10": 3.78, "HSE06": 4.9}}, "uniform_reversal": {"by the tetragonal structure": {"motion": "The threefold oxygens go back through their fluorite sites, and the same layers end polar.", "barrier_meV_per_formula_unit": {"r²SCAN+rVV10": 47.3, "r²SCAN": 50.0, "PBEsol": 45.6, "LDA": 40.7, "HSE06": 45.8}, "polarisation_uC_per_cm2": {"r²SCAN+rVV10": 48.9, "r²SCAN": 47.2, "PBEsol": 49.5, "LDA": 51.4}, "steepest_slope_as_a_field_there_and_back_MV_per_cm": {"r²SCAN+rVV10": [10.9, 8.4], "r²SCAN": [10.5, 9.1], "PBEsol": [10.9, 8.2], "LDA": [9.9, 7.8]}, "reversed_state's_energy_meV_per_formula_unit": {"r²SCAN+rVV10": 14.6, "r²SCAN": 14.5, "PBEsol": 13.5, "LDA": 13.1}, "r²SCAN+rVV10": {"tetragonal_minimum": "yes", "anions'_mean_travel_against_the_cations_A": 0.536, "effective_charge_of_an_anion_over_that_travel_e": -1.96, "images": {"charge_switched_uC_per_cm2": [0.0, 6.3, 13.2, 21.3, 30.9, 38.9, 45.4, 56.4, 68.6, 76.6, 84.2, 91.2, 97.9], "energy_meV_per_formula_unit": [0.0, 6.7, 21.7, 37.1, 43.1, 40.2, 37.5, 41.9, 47.1, 43.3, 32.6, 20.4, 14.6], "largest_force_left_eV_per_A": 0.04}}, "top": {"r²SCAN+rVV10": {"a_b_c_A": [5.261, 5.054, 5.093], "angles_deg": [90.9, 90.3, 90.0], "volume_per_cation_site_A3": 33.85, "by_element": {"Er": {"coordination": 6.8, "bond_A": 2.263, "bader_charge_e": 2.21}, "Hf": {"coordination": 6.3, "bond_A": 2.121, "bader_charge_e": 2.73}, "Zr": {"coordination": 6.3, "bond_A": 2.139, "bader_charge_e": 2.69}, "O": {"coordination": 3.2, "bond_A": 2.137, "bader_charge_e": -1.36}}, "mean_anion_shifts_from_fluorite_A": {"tetragonal_along_a": 0.289, "polar_along_c": -0.098, "antipolar_along_c": -0.086}, "mean_stress_in_the_plane_GPa": 0.0}, "gap_eV": {"r²SCAN+rVV10": 4.25, "HSE06": 5.37}}}, "with the layers changing roles": {"motion": "The spacer layers turn polar as the polar ones turn into spacers. Halfway is the Pbcn structure, or the tetragonal one where the antipolar shift vanishes.", "barrier_meV_per_formula_unit": {"r²SCAN+rVV10": 50.4, "PBEsol": 47.8, "LDA": 46.2, "HSE06": 47.2}, "polarisation_uC_per_cm2": {"r²SCAN+rVV10": 48.9, "r²SCAN": 46.9, "PBEsol": 49.3, "LDA": 51.4}, "steepest_slope_as_a_field_there_and_back_MV_per_cm": {"r²SCAN+rVV10": [10.8, 8.6], "PBEsol": [10.6, 7.8], "LDA": [9.9, 7.9]}, "reversed_state's_energy_meV_per_formula_unit": {"r²SCAN+rVV10": 16.2, "r²SCAN": 15.4, "PBEsol": 16.3, "LDA": 17.5}, "no_field": "In r²SCAN the band takes another way, or is too irregular for one.", "antipolar_shift_near_halfway_A": {"r²SCAN+rVV10": 0.02, "r²SCAN": 0.15, "PBEsol": 0.02, "LDA": 0.01}, "r²SCAN+rVV10": {"anions'_mean_travel_against_the_cations_A": 0.535, "effective_charge_of_an_anion_over_that_travel_e": -1.96, "images": {"charge_switched_uC_per_cm2": [0.0, 8.1, 17.0, 25.9, 34.0, 42.0, 47.9, 53.2, 59.9, 66.9, 79.0, 89.0, 97.8], "energy_meV_per_formula_unit": [0.0, 9.6, 29.2, 42.4, 45.3, 43.3, 42.4, 44.3, 48.1, 50.3, 42.8, 25.9, 16.2], "largest_force_left_eV_per_A": 0.03}}, "top": {"r²SCAN+rVV10": {"a_b_c_A": [5.261, 5.054, 5.096], "angles_deg": [90.1, 91.5, 90.0], "volume_per_cation_site_A3": 33.86, "by_element": {"Er": {"coordination": 6.7, "bond_A": 2.26, "bader_charge_e": 2.21}, "Hf": {"coordination": 6.2, "bond_A": 2.119, "bader_charge_e": 2.73}, "Zr": {"coordination": 6.4, "bond_A": 2.138, "bader_charge_e": 2.69}, "O": {"coordination": 3.2, "bond_A": 2.135, "bader_charge_e": -1.36}}, "mean_anion_shifts_from_fluorite_A": {"tetragonal_along_a": 0.291, "polar_along_c": -0.088, "antipolar_along_c": 0.1}, "mean_stress_in_the_plane_GPa": -0.5}, "gap_eV": {"r²SCAN+rVV10": 4.13, "HSE06": 5.25}}}, "across the cation planes": {"motion": "The threefold oxygens go on through a plane of cations, by the Pbcm structure. That moves charge the opposite way to the other two routes.", "barrier_meV_per_formula_unit": {"r²SCAN+rVV10": 150.4, "r²SCAN": 162.2, "PBEsol": 152.6, "LDA": 150.3, "HSE06": 180.1}, "polarisation_uC_per_cm2": {"r²SCAN+rVV10": 66.6, "r²SCAN": 67.7, "PBEsol": 66.4, "LDA": 66.4}, "steepest_slope_as_a_field_there_and_back_MV_per_cm": {"r²SCAN+rVV10": [17.5, 16.3], "r²SCAN": [18.0, 17.4], "PBEsol": [17.9, 16.9], "LDA": [18.3, 17.1]}, "reversed_state's_energy_meV_per_formula_unit": {"r²SCAN+rVV10": 3.3, "r²SCAN": 3.4, "PBEsol": 3.1, "LDA": 2.8}, "r²SCAN+rVV10": {"anions'_mean_travel_against_the_cations_A": 0.706, "effective_charge_of_an_anion_over_that_travel_e": -2.02, "images": {"charge_switched_uC_per_cm2": [0.0, 7.8, 18.3, 31.6, 48.1, 66.1, 84.4, 100.9, 114.9, 125.4, 133.1], "energy_meV_per_formula_unit": [0.0, 8.9, 43.1, 89.5, 132.2, 150.3, 132.7, 89.0, 41.4, 11.8, 3.3], "largest_force_left_eV_per_A": 0.05}}, "top": {"r²SCAN+rVV10": {"a_b_c_A": [5.261, 5.054, 4.98], "angles_deg": [90.5, 89.9, 90.0], "volume_per_cation_site_A3": 33.1, "by_element": {"Er": {"coordination": 6.2, "bond_A": 2.261, "bader_charge_e": 2.2}, "Hf": {"coordination": 6.2, "bond_A": 2.114, "bader_charge_e": 2.71}, "Zr": {"coordination": 6.1, "bond_A": 2.127, "bader_charge_e": 2.67}, "O": {"coordination": 3.1, "bond_A": 2.114, "bader_charge_e": -1.35}}, "mean_anion_shifts_from_fluorite_A": {"tetragonal_along_a": 0.356, "polar_along_c": 0.611, "antipolar_along_c": 0.611}, "mean_stress_in_the_plane_GPa": 0.4}, "gap_eV": {"r²SCAN+rVV10": 3.81, "HSE06": 4.84}}}}, "easiest_uniform_route": {"r²SCAN+rVV10": "by the tetragonal structure", "PBEsol": "by the tetragonal structure", "LDA": "by the tetragonal structure", "HSE06": "by the tetragonal structure or with the layers changing roles (within 2 meV)"}, "lowest_free_path_found": {"search": "PET-MAD relaxed 14 paths, towards 3 reversed states. The one that was kept, by its r²SCAN+rVV10 top, began as the route across the cation planes, taken by single rows of oxygen. It has 10 high summits in PET-MAD, of which r²SCAN+rVV10 refined 1.", "barrier_meV_per_formula_unit": {"r²SCAN+rVV10": 33.8, "r²SCAN": 33.2, "PBEsol": 30.9, "LDA": 33.7, "HSE06": 34.9}, "PET-MAD": {"deepest_well_on_the_way_under_both_polar_states_meV_per_formula_unit": 34}, "r²SCAN+rVV10": {"barrier_eV_per_cell": 1.08, "barrier_over_the_lowest_uniform_one": 0.71, "rows_of_oxygen_at_the_top": {"under a fifth of the way": 0, "on their way": 3, "over four fifths of the way": 5}}, "top": {"r²SCAN+rVV10": {"a_b_c_A": [5.261, 5.054, 5.11], "angles_deg": [92.8, 90.3, 90.0], "volume_per_cation_site_A3": 33.93, "by_element": {"Er": {"coordination": 6.4, "bond_A": 2.247, "bader_charge_e": 2.2}, "Hf": {"coordination": 6.6, "bond_A": 2.126, "bader_charge_e": 2.72}, "Zr": {"coordination": 6.6, "bond_A": 2.142, "bader_charge_e": 2.68}, "O": {"coordination": 3.4, "bond_A": 2.136, "bader_charge_e": -1.36}}, "mean_anion_shifts_from_fluorite_A": {"tetragonal_along_a": 0.28, "polar_along_c": 0.862, "antipolar_along_c": 0.861}, "mean_stress_in_the_plane_GPa": 0.4}, "gap_eV": {"r²SCAN+rVV10": 4.1, "HSE06": 5.22}}}, "changes": {"from": "Hf0.5Zr0.5O2 with Er on 6.25% of the cation sites and compensating vacancies on 1.56% of the O sites, stress-free", "the barrier to uniform reversal by the tetragonal structure, in meV per formula unit": {"r²SCAN+rVV10": 1.3, "r²SCAN": 2.9, "PBEsol": 1.9, "LDA": 1.4, "HSE06": 1.1, "methods_agree_on_the_sign": "too close to tell"}, "the barrier to uniform reversal with the layers changing roles, in meV per formula unit": {"r²SCAN+rVV10": 1.7, "PBEsol": 1.2, "LDA": 3.1, "HSE06": 0.7, "methods_agree_on_the_sign": "too close to tell among these, but there is no value in r²SCAN"}, "the barrier to uniform reversal across the cation planes, in meV per formula unit": {"r²SCAN+rVV10": 3.0, "r²SCAN": 3.2, "PBEsol": 3.1, "LDA": 3.3, "HSE06": 2.6, "methods_agree_on_the_sign": "yes"}, "the barrier on the lowest free path found, in meV per formula unit": {"r²SCAN+rVV10": -6.9, "r²SCAN": -8.0, "PBEsol": -7.5, "LDA": -0.3, "HSE06": -4.5, "methods_agree_on_the_sign": "too close to tell", "note": "The two paths lead to different reversed states, by different routes, which the methods can rank differently."}, "the polarisation that reverses by the tetragonal structure, in μC/cm²": {"r²SCAN+rVV10": -0.1, "r²SCAN": -0.2, "PBEsol": -0.1, "LDA": -0.2, "methods_agree_on_the_sign": "too close to tell"}, "the polarisation that reverses across the cation planes, in μC/cm²": {"r²SCAN+rVV10": 0.1, "r²SCAN": 0.1, "PBEsol": 0.1, "LDA": 0.1, "methods_agree_on_the_sign": "too close to tell"}}, "r²SCAN+rVV10_structure_at_the_top_by_the_tetragonal_structure": {"cell_A": [[10.521, 0.0, 0.0], [0.0, 10.109, 0.0], [-0.047, -0.159, 10.185]], "fractional_positions": {"Er": "0.9913 0.0063 0.0241; 0.2514 0.5082 0.2789", "Hf": "0.9919 0.0064 0.5268; 0.0012 0.2572 0.7746; 0.9931 0.5026 0.5251; 0.0140 0.7513 0.2735; 0.2408 0.2451 0.5266; 0.2397 0.7406 0.5263; 0.5130 0.2420 0.2823; 0.4999 0.2511 0.7759; 0.5139 0.5106 0.0138; 0.4972 0.5033 0.5216; 0.5099 0.7414 0.2739; 0.7567 0.0085 0.7750; 0.7367 0.2468 0.0327; 0.7424 0.2453 0.5320; 0.7389 0.7595 0.0203", "Zr": "0.0130 0.2495 0.2741; 0.9956 0.5099 0.0293; 0.0032 0.7497 0.7763; 0.2520 0.0013 0.2725; 0.2517 0.9984 0.7669; 0.2362 0.2373 0.0083; 0.2547 0.5044 0.7756; 0.2423 0.7526 0.0204; 0.4922 0.0049 0.0214; 0.4906 0.0029 0.5216; 0.5021 0.7533 0.7663; 0.7620 0.0055 0.2797; 0.7595 0.5034 0.2761; 0.7577 0.5075 0.7768; 0.7448 0.7475 0.5226", "O": "0.1461 0.1256 0.1464; 0.1020 0.1107 0.3924; 0.1445 0.1130 0.6394; 0.1068 0.1287 0.8889; 0.1111 0.3727 0.1333; 0.1575 0.3563 0.3901; 0.0880 0.3611 0.6307; 0.1559 0.3684 0.8784; 0.1450 0.6287 0.1403; 0.1032 0.6193 0.4007; 0.1457 0.6127 0.6467; 0.1033 0.6214 0.8948; 0.0989 0.8692 0.1427; 0.1708 0.8584 0.3822; 0.0877 0.8612 0.6295; 0.1532 0.8676 0.8812; 0.3925 0.1607 0.1409; 0.3548 0.1352 0.3991; 0.3951 0.1286 0.6507; 0.3512 0.1226 0.8928; 0.4150 0.3893 0.3720; 0.3431 0.3791 0.6381; 0.4006 0.3745 0.9109; 0.4030 0.6127 0.1470; 0.3648 0.6459 0.4045; 0.3957 0.6247 0.6494; 0.3570 0.6282 0.8985; 0.3377 0.9000 0.1181; 0.4204 0.8988 0.3614; 0.3412 0.8815 0.6242; 0.4032 0.8839 0.8752; 0.6406 0.1140 0.1520; 0.6092 0.1140 0.4038; 0.6427 0.1224 0.6545; 0.5973 0.1347 0.9039; 0.5811 0.3658 0.1383; 0.6654 0.3583 0.3859; 0.5885 0.3658 0.6378; 0.6549 0.3809 0.8946; 0.6546 0.6183 0.1396; 0.6063 0.6100 0.3912; 0.6468 0.6169 0.6408; 0.6064 0.6317 0.8893; 0.5788 0.8545 0.1221; 0.6651 0.8539 0.3718; 0.5885 0.8636 0.6259; 0.6502 0.8821 0.8850; 0.8848 0.1431 0.1554; 0.8561 0.1328 0.4072; 0.8955 0.1339 0.6514; 0.8456 0.1439 0.8960; 0.8421 0.3907 0.1276; 0.9131 0.3890 0.3792; 0.8413 0.3861 0.6344; 0.9109 0.3961 0.8800; 0.9008 0.6329 0.1567; 0.8558 0.6295 0.4040; 0.8959 0.6320 0.6510; 0.8528 0.6359 0.9047; 0.8354 0.8874 0.1321; 0.9163 0.8893 0.3778; 0.8351 0.8958 0.6223; 0.8959 0.8856 0.8703"}}, "notes_on_the_results": {"doubts": ["In r²SCAN the band with the layers changing roles settled on another way than in r²SCAN+rVV10, so its top (45.9 meV per formula unit) isn't counted as this route's barrier.", "In PET-MAD the free path passes through a structure 34 meV per formula unit below both polar states. The barrier that is given counts from the start, and the climb out of that structure is larger."]}, "run_times": ["tighter r²SCAN+rVV10 relaxations of the phases in our DFT code, 6 runs (95 atoms): 56 to 108 s each on 8 vCPUs (AMD EPYC 9755, Intel Xeon).", "one route's r²SCAN+rVV10 relaxations and elastic bands in our DFT code, with starts and steps from PET-MAD, 3 runs (95 atoms): 761 to 937 s each on 8 vCPUs (AMD EPYC 9755).", "a search for paths with PET-MAD, and its r²SCAN+rVV10 saddles in our DFT code, 2 runs (95 atoms): 904 to 2,136 s each on 16 vCPUs (AMD EPYC 9755, Intel Xeon 6975P-C).", "r²SCAN+rVV10 single points in our DFT code, with a search for lower electronic states and Bader charges (95 atoms): 2,466 s on 8 vCPUs (AMD EPYC 9755).", "the phases, bands and saddle relaxed again in r²SCAN, in our DFT code, with steps from PET-MAD (95 atoms): 3,809 s on 8 vCPUs (AMD EPYC 9755).", "tighter r²SCAN relaxations of the phases in our DFT code (95 atoms): 359 s on 8 vCPUs (AMD EPYC 9755).", "r²SCAN single points in our DFT code, with a search for lower electronic states (95 atoms): 2,133 s on 8 vCPUs (AMD EPYC 9755).", "the phases, bands and saddle relaxed again in PBEsol, in our DFT code, with steps from PET-MAD (95 atoms): 1,596 s on 8 vCPUs (AMD EPYC 9755).", "tighter PBEsol relaxations of the phases in our DFT code (95 atoms): 251 s on 8 vCPUs (AMD EPYC 9755).", "PBEsol single points in our DFT code, with a search for lower electronic states (95 atoms): 640 s on 8 vCPUs (AMD EPYC 9755).", "the phases, bands and saddle relaxed again in LDA, in our DFT code, with steps from PET-MAD (95 atoms): 2,097 s on 8 vCPUs (AMD EPYC 9755).", "tighter LDA relaxations of the phases in our DFT code (95 atoms): 259 s on 8 vCPUs (AMD EPYC 9755).", "LDA single points in our DFT code, with a search for lower electronic states (95 atoms): 451 s on 8 vCPUs (AMD EPYC 9755).", "HSE06 single points in our DFT code, with a search for lower electronic states (95 atoms): 74 s on one H100.", "r²SCAN+rVV10 single points in our DFT code, with a search for lower electronic states and Berry phases (95 atoms): 2,501 s on 8 vCPUs (AMD EPYC 9755).", "r²SCAN single points in our DFT code, with a search for lower electronic states and Berry phases (95 atoms): 4,161 s on 8 vCPUs (AMD EPYC 9755).", "PBEsol single points in our DFT code, with a search for lower electronic states and Berry phases (95 atoms): 1,720 s on 8 vCPUs (AMD EPYC 9755).", "LDA single points in our DFT code, with a search for lower electronic states and Berry phases (95 atoms): 1,395 s on 8 vCPUs (AMD EPYC 9755)."]}